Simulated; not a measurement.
{"formula": "SrMgZn2In2", "space_group": "P-3m1", "property": "orbital make-up of the electronic states", "method": {"name": "r²SCAN, with Löwdin's projections of the states", "program": "our DFT code", "known_error": "In our tests on 61 crystals, our DFT code and VASP agreed within 0.05 eV on a centre and 1 point on a share nine times in ten, but another choice of orbitals often changes a share by 10 to 60% of itself, and typically moves a centre by 0.1 eV, or by 0.3 for an early metal's d and 0.7 for a metal's p."}, "notes": ["Our DFT code projects the states on free atoms' orbitals, made orthogonal by Löwdin's method, and our own script averages over energy, so counts and shares are approximate.", "A shell's centre is the mean energy of the middle 80% of its filled states, over all its element's atoms, and its marks are the means around their 10% and 90% points. Its count includes its share of the bonds, so a formally empty shell has one too.", "In our tests against measurement (in arXiv:1505.05245 and arXiv:2007.11150), r²SCAN put the d states of Zn and Cd 1.6 to 3.2 eV too high.", "Energies are from the Fermi level, and states are counted down to −17 eV. A shell may have gaps between its marks, so its centre is a mean and needn't be a level. Weight in a distant band can pull a mark far out, and the centre too.", "Densities of states are of both spins, and are converged to about 5%, except beside narrow peaks and in dips. Those at the Fermi level are averaged over about 0.1 eV, so beside a steep edge they take in its tail.", "The rest of the states lies in shells that aren't named, such as most elements' outer s, or in no orbital, as between the atoms. Most metals' empty p shells aren't projected on, so their neighbours' counts and shares take in part of that weight.", "The empty d shell of Sr is projected on for the shares, and not for the counts.", "The d shell of Sr is wide enough to take in part of the neighbours' states, so its weight at the Fermi level can be too high.", "These states are calculated without spin–orbit coupling, which would split In 5p."], "values": {"filled_shells": {"Zn 3d": {"electrons_per_atom": 10.0, "centre_eV": -7.63, "lower_mark_eV": -7.8, "upper_mark_eV": -7.5}, "In 5s": {"electrons_per_atom": 1.6, "centre_eV": -5.82, "lower_mark_eV": -8.3, "upper_mark_eV": -2.5}, "In 5p": {"electrons_per_atom": 3.4, "centre_eV": -2.32, "lower_mark_eV": -5.9, "upper_mark_eV": -0.5}}, "states_at_the_fermi_level_per_eV_per_atom": 0.32, "mean_states_per_eV_per_atom_in_ranges_from_the_fermi_level": {"−1.5 to 0 eV": 0.39, "−0.3 to 0 eV": 0.35, "0 to 0.3 eV": 0.33, "0 to 1.5 eV": 0.35}, "shares_at_the_fermi_level_percent": {"In 5p": 49, "Sr 4d": 29, "In 5s": 3, "Zn 3d": 1, "the rest": 19}, "states_at_the_fermi_level_per_eV_per_atom_of_its_element": {"Sr 4d": 0.55, "Zn 3d": 0.008, "In 5s": 0.025, "In 5p": 0.47}}, "structure": {"cell": {"a": 4.633, "c": 7.647}, "sites": [["Sr", "1a", 0, 0, 0], ["Mg", "1b", 0, 0, 0.5], ["Zn", "2d", "1/3", "2/3", 0.2973], ["In", "2d", "1/3", "2/3", 0.711]], "relaxed_in": "r²SCAN", "starting_structure": "a calculated one from the Alexandria database"}, "ground_state": {"method": "r²SCAN", "program": "our DFT code", "energy_above_hull_meV_per_atom": 96, "magnetic_order": "none"}, "notes_on_the_results": {"notes": ["Within 1.5 eV of the Fermi level the density of states, per eV and atom and averaged over about 0.1 eV, is highest (0.45) at +0.55 eV. Within 1.5 eV of the Fermi level it is lowest (0.26) at +1.15 eV."]}, "run_times": {"this_property": ["Our DFT code, r²SCAN single point with density of states, 2 runs (6 atoms, 405 k-points, 2,304-point k-mesh for the density of states): 9 to 10 s each on 16 vCPUs.", "Of these, the runs added for the analysis of the shells (methods run: r²SCAN) used 2.4 vCPU-minutes.", "Of these, the runs added for the analysis of the Fermi level (methods run: r²SCAN) used 2.7 vCPU-minutes.", "A calculation may also rest on runs that weren't added for it."]}}